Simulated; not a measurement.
{"formula": "CaLa2In3", "space_group": "P-3m1", "property": "electric field gradients and quadrupole couplings", "method": {"name": "r²SCAN", "program": "dft", "known_error": "In our tests on 74 crystals, 83 quadrupole couplings of various elements lay typically 10% from the measured ones, and within 25% four times in five, though small ones can be far off."}, "notes": ["The gradients are for atoms at rest. Vzz is the tensor's principal value of largest size. A coupling is the size of eQVzz/h, for the isotope's tabulated quadrupole moment Q (Stone, IAEA, INDC(NDS)-0833, 2021). A site's number counts its element's sites in the structure's order.", "Spin–orbit coupling is left out, which can move the gradients at and beside In. In our tests it moved some heavy elements' by next to nothing, and Bi's in Bi₂Se₃ by over half."], "caution": "Some of these results are doubtful; see the notes after them.", "values": {"sites": {"Ca": {"Vzz_1e21_V_per_m2": 0.31, "asymmetry": 0.0, "isotope": "43Ca", "quadrupole_coupling_size_MHz": 0.303, "highest_NQR_line_MHz": 0.065}, "La1": {"Vzz_1e21_V_per_m2": -1.05, "asymmetry": 0.0, "isotope": "139La", "quadrupole_coupling_size_MHz": 5.21, "highest_NQR_line_MHz": 1.12}, "La2": {"Vzz_1e21_V_per_m2": -2.94, "asymmetry": 0.0, "isotope": "139La", "quadrupole_coupling_size_MHz": 14.6, "highest_NQR_line_MHz": 3.13}, "La3": {"Vzz_1e21_V_per_m2": 0.03}, "In1": {"Vzz_1e21_V_per_m2": -1.34, "asymmetry": 0.0, "Vzz_axis": "along c (towards a neighbouring La)", "isotope": "115In", "quadrupole_coupling_size_MHz": 25.0, "highest_NQR_line_MHz": 4.16}, "In2": {"Vzz_1e21_V_per_m2": 2.58, "asymmetry": 0.0, "Vzz_axis": "along c (along its bonds to Ca and La)", "isotope": "115In", "quadrupole_coupling_size_MHz": 48.1, "highest_NQR_line_MHz": 8.01}, "In3": {"Vzz_1e21_V_per_m2": -1.85, "asymmetry": 0.0, "Vzz_axis": "along c (along its bonds to Ca and La)", "isotope": "115In", "quadrupole_coupling_size_MHz": 34.6, "highest_NQR_line_MHz": 5.77}}}, "structure": {"cell": {"a": 5.54, "c": 13.655}, "sites": [["Ca", "2d", "1/3", "2/3", 0.1673], ["La", "1a", 0, 0, 0], ["La", "1b", 0, 0, 0.5], ["La", "2d", "1/3", "2/3", 0.6752], ["In", "2c", 0, 0, 0.2485], ["In", "2d", "1/3", "2/3", 0.4172], ["In", "2d", "1/3", "2/3", 0.9189]], "relaxed_in": "r²SCAN", "starting_structure": "a calculated one from the Alexandria database"}, "ground_state": {"method": "r²SCAN", "program": "dft", "energy_above_hull_meV_per_atom": 11, "magnetic_order": "none"}, "notes_on_the_results": {"notes": ["By Löwdin's projections, In1's p orbital along the axis of Vzz holds 0.74 electrons, and the two across it 0.76 each on average; In2's p orbital along the axis of Vzz holds 0.73 electrons, and the two across it 0.72 each on average; In3's p orbital along the axis of Vzz holds 0.77 electrons, and the two across it 0.75 each on average. These counts move charge from anions to cations, so they compare only between sites with like neighbours, and to about 0.03 electron. In our tests an imbalance of under 0.2 electron followed the gradient poorly.", "At Ca, La1, La2 and La3, a coarser mesh of k-points may change the gradient by up to a quarter, or by 0.04 × 10²¹ V/m² where it is small.", "At La3 the asymmetry comes out as 0.00, and 139La's coupling and highest NQR line as 0.13 and 0.028 MHz. Only Vzz is given as a value, and it shows only that the gradient is near zero, since in a metal so small a one may be mostly the k-mesh's noise."]}, "run_times": {"this_property": ["r²SCAN single point with electric field gradients (12 atoms, 576 k-points): 15 s on 16 vCPUs (AMD EPYC).", "r²SCAN single point with electric field gradients (12 atoms, 243 k-points): 21 s on 4 vCPUs (AMD EPYC).", "r²SCAN single point (12 atoms, 243 k-points): 31 s on 4 vCPUs (AMD EPYC).", "Together these used 7.5 vCPU-minutes."]}}